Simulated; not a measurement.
{"formula": "Sn2SeS3", "space_group": "Cm", "property": "relaxed structure and formation energy", "method": {"name": "r²SCAN+rVV10", "program": "dft", "known_error": "On layered crystals in our tests, it missed measured formation enthalpies by 0.08 eV per atom and volumes by 1.9% on average. Its competing phases and elements may have used any of our builds. Put on one zero, their energies agreed within 0.13 meV per atom in nine of ten, but about one magnetic run in fifty ended in another state."}, "notes": ["A learned potential took the relaxation's first steps, and DFT finished it. No distortion of lower symmetry was looked for, except any that an order of spins or orbitals brings, so the crystal may be unstable against one.", "The values with spin–orbit coupling rest on a further run, with no atom moved. All the others leave it out.", "The hull is built from a list of measured and predicted phases of these elements, in the same method. Most of those were relaxed by a learned potential and then loosely by DFT, which in a few left the potential's cell as it was.", "A label such as Sn1 counts that element's sites, in the structure's order.", "The formation energy is relative to grey Sn, trigonal Se and orthorhombic S₈.", "The gap in r²SCAN+rVV10 is typically 20 to 30% too narrow, by our tests."], "caution": "Some of these results are doubtful; see the notes after them.", "values": {"formation_energy_eV_per_atom": -0.495, "energy_above_hull_meV_per_atom": 7, "cohesive_energy_eV_per_atom": 3.64, "band_gap_eV": 1.38, "gap_is_direct": false, "least_direct_gap_eV": 1.54, "density_g_per_cm3": 4.77, "volume_Å3_per_atom": 23.94, "magnetic_order": "none", "formation_energy_with_spin_orbit_eV_per_atom": -0.49, "band_gap_with_spin_orbit_eV": 1.36, "least_direct_gap_with_spin_orbit_eV": 1.49, "dimensions_of_bonding": 2, "is_polar": true, "nearest_neighbours_Å": {"Sn–S": 2.57, "Sn–Se": 2.68}, "neighbours": {"Sn1": "5 S (3 at 2.58 and 2 at 2.59 Å) and 1 Se at 2.68 Å [SnS₅Se octahedron]", "Sn2": "4 S (1 at 2.57, 2 at 2.58 and 1 at 2.59 Å) and 2 Se at 2.68 Å [SnS₄Se₂ octahedron]", "Se": "3 Sn at 2.68 Å", "S1": "3 Sn at 2.59 Å", "S2": "3 Sn (1 at 2.57 and 2 at 2.58 Å)", "S3": "3 Sn at 2.58 Å"}, "shortest_distances_of_other_pairs_Å": {"Sn–Sn": 3.68}, "lowest_mixture_of_other_formulas": [{"formula": "SnS2", "space_group": "P-3m1", "share_of_atoms": 0.75, "formation_energy_eV_per_atom": -0.521, "structure_is_from": "the Materials Project"}, {"formula": "SnSe2", "space_group": "P-3m1", "share_of_atoms": 0.25, "formation_energy_eV_per_atom": -0.443, "structure_is_from": "the Materials Project"}], "energy_above_that_mixture_meV_per_atom": 7}, "structure": {"cell": {"a": 13.688, "b": 3.704, "c": 6.407, "beta": 117.83}, "sites": [["Sn", "2a", 0, 0, 0], ["Sn", "2a", 0.5004, 0, 0.4974], ["Se", "2a", 0.1332, 0, 0.7982], ["S", "2a", 0.3799, 0, 0.711], ["S", "2a", 0.6196, 0, 0.2848], ["S", "2a", 0.8798, 0, 0.2128]], "relaxed_in": "r²SCAN+rVV10", "before_relaxation": {"source": "a calculated one from the Open Quantum Materials Database", "space_group": "Cm", "cell": {"a": 17.63, "b": 3.734, "c": 6.472, "beta": 101.98}, "sites": [["Sn", "2a", 0, 0, 0], ["Sn", "2a", 0.4999, 0, 0.4964], ["Se", "2a", 0.0947, 0, 0.7189], ["S", "2a", 0.4149, 0, 0.7833], ["S", "2a", 0.5848, 0, 0.2139], ["S", "2a", 0.9145, 0, 0.2836]]}}, "notes_on_the_results": {"notes": ["The crystal's relaxation moved far from the starting structure.", "Through its 1 Se and 5 S, Sn1 shares edges with 6 Sn. Through its 2 Se and 4 S, Sn2 shares edges with 6 Sn.", "The strongest bonds, judged by their lengths, form layers, and the shortest contact between those is Se–S at 3.67 Å.", "Another structure of this formula, one from OQMD in space group P-1, lies 1 meV per atom above the crystal, which counts as a tie, and has nearly the same volume.", "No moments survive from a start with parallel spins.", "The band gap is indirect, from the zone-boundary point k = (1, 0, 0) to a point near k = (0.08, 0.47, −0.5). The least direct gap lies at a point near k = (0.48, 0, −0.06). Here k is in the reciprocal axes of the conventional cell."]}, "run_times": {"relaxation_and_ground_state": ["The learned potential PET-MAD, first guess at the structure, which DFT may not use (6 atoms): 15 s on 4 vCPUs (AMD EPYC).", "r²SCAN+rVV10 single point, 2 runs (6 atoms, 48 k-points): 7 s and 14 s (spin-polarised) on 4 vCPUs (AMD EPYC).", "r²SCAN+rVV10 relaxation, 2 runs (6 atoms): 14 s (60 k-points, 5 steps) and 22 s (48 k-points, 12 steps) on 4 vCPUs (AMD EPYC).", "r²SCAN+rVV10 relaxation (6 atoms, 240 k-points, 4 steps): 7 s on 16 vCPUs (AMD EPYC).", "r²SCAN+rVV10 single point with band energies, 3 runs (6 atoms, 60 k-points): from 8 s (bands at 11 k-points) to 19 s (bands at 113 k-points) on 4 vCPUs (AMD EPYC), summing to 38 s.", "r²SCAN+rVV10+SOC single point with band energies (6 atoms, 48 k-points, bands at 13 k-points): 7 s on 16 vCPUs (AMD EPYC).", "Together these used 11 vCPU-minutes."]}}